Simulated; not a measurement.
{"formula": "MgZrIrIn", "space_group": "F-43m", "property": "point defect", "of": {"defect": "interstitial H"}, "method": {"name": "HSE06 supercell at one k-point, with the atoms held where r²SCAN left them after a search in PBEsol, and corrected for its size", "program": "VASP 6.6.1, with our DFT code for the band gap and the permittivities, and pydefect 0.10.1 for the correction", "known_error": "Hydrogen's levels were 0.09 eV from measured ones on average in eight semiconductors."}, "notes": ["Charges from +1 to −1 were calculated, in a supercell of 52 atoms whose images lie 10.4 Å apart. There, at one mean-value k-point, away from Γ, VASP relaxed ten defect structures with PBEsol, and then, with r²SCAN, the best at each charge that the defect held. A relaxation stops, often at its first step in the second functional, once it is predicted to gain under 4 meV more in the first or 8 meV in the second, and that gain is counted. One that runs out of steps may have up to 50 meV left. The size correction (after Kumagai and Oba) uses a static permittivity of 36.", "This method can miss carriers that trap themselves on low-spin Co in its oxides, so it may miss one on Ir here, and a shallow level may in truth be deep.", "Only its likeliest places were calculated, so a lower one may have been missed. Only the nearest neighbours are listed, so longer bonds may be left out.", "A shallow level's depth isn't the hybrid's own, since the model takes its mass and permittivity from the study in r²SCAN.", "The remaining notes are on the crystal's structure and ground state.", "In an intermetallic compound, boride, carbide or silicide of a transition metal, the gap in r²SCAN can be too wide as well as too narrow."], "caution": "Some of these results are doubtful; see the notes after them.", "structure": {"cell": {"a": 6.596}, "sites": [["Mg", "4a", 0, 0, 0], ["Zr", "4c", 0.25, 0.25, 0.25], ["Ir", "4b", 0.5, 0.5, 0.5], ["In", "4d", 0.75, 0.75, 0.75]], "relaxed_in": "r²SCAN", "starting_structure": "a calculated one from the Open Quantum Materials Database"}, "values": {"host_band_gap_eV": 1.1, "stable_charges": [1, 0], "transition_levels": [{"charges": "+1/0", "above_valence_band_eV": 1.09, "below_conduction_band_eV": 0.01, "kind": "shallow donor"}]}, "ground_state": {"method": "r²SCAN", "program": "our DFT code", "energy_above_hull_meV_per_atom": 28, "magnetic_order": "none"}, "notes_on_the_results": {"notes": ["VASP then ran HSE06 on two of the defect's structures and on the perfect cell, with the atoms held. Those are the states that were stable in r²SCAN or might become so, and the hybrid hasn't tested any other charge. The valence-band top is the perfect cell's highest level, moved by r²SCAN's step from its k-point to the true top, and the gap of 1.1 eV is HSE06's by our DFT code. These values leave out spin–orbit coupling, which narrows the ground state's gap by 0.02 eV.", "As the Fermi level rises through the gap, the defect's charge goes from +1 to 0. (+1/0) is shallow: no deeper state of its electron was found, and a hydrogen-like model with a calculated band mass of 1.1 free-electron masses binds it by roughly 0.011 eV. No negative state was found to be stable in the gap.", "Counting from the valence-band top, the study from r²SCAN's energies, in the same gap, has (+1/0) shallow, about 0.011 eV from the conduction-band bottom by a hydrogen-like model.", "At a charge of +1, it has 1 Ir at 1.66 Å and 1 Mg at 1.96 Å.", "In HSE06 some of the charge is in a band at a charge of 0, so that state is left out.", "These further numbers aren't settled. A state at a charge of 0 isn't counted, since some of the charge is in a band. If it is counted, then by HSE06's own states, at +1 and 0, (+1/0) lies 0.06 eV below the conduction-band bottom. The energy of so spread an electron depends on the cell. At its one k-point, the perfect crystal's lowest empty level lies 0.23 eV above the conduction-band bottom, and the electron gains up to 0.14 eV by exchange with itself."]}, "run_times": {"this_property": ["Our DFT code, r²SCAN single point (4 atoms, 5×5×5 k-mesh): 4 s on 4 vCPUs (AMD EPYC).", "Our DFT code, HSE06 single point with band energies (4 atoms, 6×6×6 k-mesh, bands at 2 k-points): 23 s on 16 vCPUs (AMD EPYC).", "Our DFT code, r²SCAN single point with band energies (4 atoms, 7×7×7 k-mesh, bands at 4 k-points): 3 s on 4 vCPUs (AMD EPYC).", "Our DFT code, r²SCAN DFPT Γ-point phonons, permittivity and Born charges with their ground state (4 atoms, 6×6×6 k-mesh, further k-points of its own for the field's response): 15 s on 4 vCPUs (AMD EPYC).", "pydefect, finite-size charge corrections, 11 runs: 2 s each on 4 vCPUs, summing to 22 s.", "Its runs, timed or not, include those on the perfect crystal, and the semilocal search for the defect's structures."]}}